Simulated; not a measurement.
{"formula": "Au4InAl", "space_group": "P2_1/m", "property": "relaxed structure and formation energy", "method": {"name": "r²SCAN", "program": "dft", "known_error": "On alloys and other crystals with few anions or none in our tests, it missed measured formation enthalpies by 0.05 eV per atom and volumes by 1.5% on average. Its competing phases and elements may have used any of our builds. Put on one zero, their energies agreed within 0.13 meV per atom in nine of ten, but about one magnetic run in fifty ended in another state."}, "notes": ["DFT took every step of the relaxation. No distortion of lower symmetry was looked for, except any that an order of spins or orbitals brings, so the crystal may be unstable against one.", "The values with spin–orbit coupling rest on a further run, with no atom moved. All the others leave it out.", "The hull is built from a list of measured and predicted phases of these elements, in the same method. Most of those were relaxed by a learned potential and then loosely by DFT, which in a few left the potential's cell as it was.", "In our tests the cohesive energies of 22 transition metals missed by 0.4 eV per atom on average, and a compound carries its elements' errors in proportion.", "The states at the Fermi level are averaged over about 0.1 eV.", "A label such as Au1 counts that element's sites, in the structure's order.", "The formation energy is relative to fcc Au, tetragonal In and fcc Al.", "Our list of phases has no other structure of this formula, so none was compared."], "values": {"formation_energy_eV_per_atom": -0.204, "energy_above_hull_meV_per_atom": 60, "cohesive_energy_eV_per_atom": 3.48, "band_gap_eV": 0.0, "states_at_fermi_level_per_eV_per_atom": 0.3, "unenhanced_sommerfeld_coefficient_mJ_per_K2_per_mol_of_atoms": 0.71, "density_g_per_cm3": 14.01, "volume_Å3_per_atom": 18.36, "magnetic_order": "none", "formation_energy_with_spin_orbit_eV_per_atom": -0.208, "band_gap_with_spin_orbit_eV": 0.0, "states_at_fermi_level_with_spin_orbit_per_eV_per_atom": 0.31, "dimensions_of_bonding": 3, "is_polar": false, "nearest_neighbours_Å": {"Au–Al": 2.53, "Au–In": 2.79}, "neighbours": {"Au1": "4 Al (1 at 2.53, 2 at 2.94 and 1 at 2.97 Å), 1 In at 2.79 Å and 5 Au (1 at 2.90, 2 at 2.96 and 2 at 3.10 Å)", "Au2": "1 Al at 2.79 Å, 3 In (2 at 2.87 and 1 at 2.92 Å) and 7 Au (5 at 2.90 to 2.95 and 2 at 3.40 Å)", "Au3": "2 Al at 2.63 and 2.66 Å, 7 Au at 2.80 to 3.40 Å and 3 In (1 at 2.94, 1 at 3.12 and 1 at 3.23 Å)", "In": "10 Au at 2.79 to 3.23 Å and 1 Al at 3.26 Å", "Al": "9 Au at 2.53 to 2.97 Å and 1 In at 3.26 Å"}, "shortest_distances_of_other_pairs_Å": {"Al–Al": 3.62, "In–In": 3.88}, "lowest_mixture_of_other_formulas": [{"formula": "Au8Al3", "space_group": "R-3c", "share_of_atoms": 0.458, "formation_energy_eV_per_atom": -0.274, "structure_is_from": "the Materials Project"}, {"formula": "AuIn", "space_group": "Cmcm", "share_of_atoms": 0.333, "formation_energy_eV_per_atom": -0.28, "structure_is_from": "our own calculations"}, {"formula": "Au4Al", "space_group": "P2_13", "share_of_atoms": 0.208, "formation_energy_eV_per_atom": -0.212, "structure_is_from": "the Materials Project"}], "energy_above_that_mixture_meV_per_atom": 60, "lower_form_from_a_second_start": {"space_group": "P2_1/m", "cell": {"a": 6.484, "b": 5.454, "c": 8.877, "beta": 131.35}, "sites": [["Au", "2e", 0.1029, 0.25, -0.0469], ["Au", "2e", 0.1711, 0.25, 0.4258], ["Au", "4f", 0.3471, 0.0013, 0.781], ["In", "2e", 0.68, 0.25, 0.5256], ["Al", "2e", 0.806, 0.25, 0.0362]]}}, "structure": {"cell": {"a": 5.49, "b": 5.693, "c": 7.93, "beta": 117.24}, "sites": [["Au", "2e", 0.1626, 0.25, 0.0004], ["Au", "2e", 0.1732, 0.25, 0.3693], ["Au", "4f", 0.3436, 0.0037, 0.7275], ["In", "2e", 0.7622, 0.25, 0.6218], ["Al", "2e", 0.7127, 0.25, 0.0156]], "relaxed_in": "r²SCAN", "before_relaxation": {"source": "a calculated one from the Alexandria database", "space_group": "P2_1/m", "cell": {"a": 5.275, "b": 5.582, "c": 8.054, "beta": 106.55}, "sites": [["Au", "2e", 0.1589, 0.25, 0.0004], ["Au", "2e", 0.181, 0.25, 0.3767], ["Au", "4f", 0.3766, 0.0013, 0.7301], ["In", "2e", 0.8281, 0.25, 0.6171], ["Al", "2e", 0.6861, 0.25, 0.0053]]}}, "notes_on_the_results": {"notes": ["Started from a learned potential's guess instead, DFT relaxes the crystal into another form, with space group P2_1/m and 19.64 Å³ per atom, which is 4 meV per atom lower.", "Neighbours in that form: Au1 has 3 Al (1 at 2.47 and 2 at 2.78 Å), 1 In at 2.86 Å and 4 Au (2 at 3.01 and 2 at 3.14 Å). Au2 has 1 Al at 2.60 Å, 3 In (1 at 2.79 and 2 at 2.83 Å) and 4 Au (2 at 2.89 and 2 at 2.90 Å). Au3 has 2 Al at 2.63 and 2.76 Å, 7 Au at 2.71 to 3.14 Å and 1 In at 2.95 Å. In has 6 Au at 2.79 to 2.95 Å and 2 In at 3.42 Å. Al has 8 Au at 2.47 to 2.78 Å.", "The other values and the later notes are of the crystal, and not of that form.", "No lower state came from starting with parallel spins."]}, "run_times": {"relaxation_and_ground_state": ["The learned potential PET-MAD, first guess at the structure, which DFT may not use (12 atoms): 18 s on 4 vCPUs (AMD EPYC).", "r²SCAN single point, 4 runs (12 atoms): from 22 s (40 k-points, spin-polarised) to 23 s (144 k-points, light settings) on 4 vCPUs (Intel Xeon), summing to 90 s.", "r²SCAN single point, 6 runs (12 atoms): from 11 s (144 k-points, spin-polarised, light settings) to 19 s (400 k-points) on 16 vCPUs (Intel Xeon), summing to 91 s.", "r²SCAN relaxation, 6 runs (12 atoms): from 10 s (72 k-points, 5 steps) to 42 s (168 k-points, 6 steps) on 16 vCPUs, summing to 3.0 min.", "r²SCAN single point with band energies (12 atoms, 200 k-points, bands at 303 k-points): 26 s on 16 vCPUs (Intel Xeon).", "r²SCAN single point with density of states (12 atoms, 90 k-points, 720-point k-mesh for the density of states): 15 s on 16 vCPUs (Intel Xeon).", "r²SCAN+SOC single point with density of states (12 atoms, 90 k-points, 720-point k-mesh for the density of states): 61 s on 16 vCPUs (Intel Xeon).", "Together these used 1.8 vCPU-hours."]}}